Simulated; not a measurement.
{"formula": "TiW2Si6", "space_group": "C222", "property": "plasma frequency and Fermi velocity", "method": {"name": "r²SCAN", "program": "The DFT code and BoltzTraP2 26.3.1", "known_error": "In our tests on 28 metals, its plasma frequencies missed the measured ones by 13% in the median and were mostly too high, most of all in the magnets Fe and FeSn, at 1.7 and 2.6 times the measured."}, "notes": ["BoltzTraP2 interpolated the bands from 727 irreducible k-points. The sums over the Fermi surface are at 300 K, without spin–orbit coupling. The plasma frequency is Drude's, unscreened. All electrons are taken to have one mean free path λ, which isn't calculated. Correlations that make electrons heavier are left out."], "structure": {"cell": {"a": 4.678, "b": 8.051, "c": 6.455}, "sites": [["Ti", "2a", 0, 0, 0], ["W", "4k", 0.25, 0.25, 0.6675], ["Si", "4g", 0, 0.3437, 0], ["Si", "8l", 0.2432, 0.4184, 0.3308]], "relaxed_in": "r²SCAN", "starting_structure": "a calculated one, made by putting other elements into a structure from the Materials Project or the Crystallography Open Database and relaxing it with the learned potential PET-OMat"}, "values": {"plasma_frequency_eV": 2.49, "rms_fermi_velocity_1e5_m_per_s": 3.1, "resistivity_times_mean_free_path_1e-16_ohm_m2": 29.3, "lowest_plasma_frequency_eV": 2.0, "highest_plasma_frequency_eV": 3.06, "resistivity_times_mean_free_path_along_best_axis_1e-16_ohm_m2": 24.2, "resistivity_times_mean_free_path_along_worst_axis_1e-16_ohm_m2": 33.1}, "ground_state": {"method": "r²SCAN", "program": "dft", "energy_above_hull_meV_per_atom": 30, "magnetic_order": "none"}, "notes_on_the_results": {"notes": ["The plasma frequency is 3.06 eV along c, 2.28 along b and 2.00 along a, with a root mean square of 2.49. On their own k-mesh, these sums have 0.33 states per eV and atom at the Fermi level.", "The resistivity times λ is 24.2 × 10⁻¹⁶ Ω m² along c, 32.6 along b and 33.1 along a, with a harmonic mean of 29.3."]}, "run_times": {"this_property": ["r²SCAN single point with band energies (9 atoms, 360 k-points, bands at 111 k-points): 18 s on 4 vCPUs (AMD EPYC).", "r²SCAN single point with band energies, 4 runs (9 atoms, 360 k-points): from 12 s (bands at 285 k-points) to 15 s (bands at 320 k-points) on 16 vCPUs (AMD EPYC), summing to 54 s.", "BoltzTraP2, band interpolation and Boltzmann transport, 3 runs (9 atoms, 3 bands): from 3 s (111 irreducible k-points) to 5 s (727 irreducible k-points) on 4 vCPUs (AMD EPYC), summing to 11 s.", "Together these used 16 vCPU-minutes."]}}